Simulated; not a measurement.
{"formula": "Ba5Ag", "space_group": "C2/m", "property": "electric field gradients and quadrupole couplings", "method": {"name": "r²SCAN", "program": "dft", "known_error": "In our tests on 74 crystals, none a known magnet or with a U, 83 quadrupole couplings lay typically 10% from the measured ones, but small ones can be far off, and in four salts with nearly degenerate d orbitals Fe's Mössbauer splittings were mostly 1.6 to 3 times too large."}, "notes": ["The gradients are those of the magnetic state, whose order, uneven filling of the orbitals or slight distortion can give a site a gradient or an asymmetry that the structure's symmetry forbids. An NQR line leaves out the hyperfine field of that order, which would split it."], "caution": "Some of these results are doubtful; see the notes after them.", "values": {"sites": null}, "structure": {"cell": {"a": 15.197, "b": 4.324, "c": 11.03, "beta": 113.65}, "sites": [["Ba", "2a", 0, 0, 0], ["Ba", "4i", 0.3282, 0, 0.2237], ["Ba", "4i", 0.3811, 0, 0.6179], ["Ag", "2c", 0, 0, 0.5]], "relaxed_in": "r²SCAN", "starting_structure": "a calculated one from the Alexandria database"}, "ground_state": {"method": "r²SCAN", "program": "dft", "energy_above_hull_meV_per_atom": 16, "magnetic_order": "antiferromagnetic"}, "notes_on_the_results": {"notes": ["The gradients are for atoms at rest. Vzz is the tensor's principal value of largest size, in 10²¹ V/m², and η its asymmetry. C_Q is the size of eQVzz/h, for ¹³⁷Ba, which has spin 3/2 and Q = +236 mb (Stone, IAEA, INDC(NDS)-0833, 2021). A site's number counts its element's sites in the structure's order. None is given as a value, since a gradient at Ba didn't settle.", "The gradient at Ba1 didn't settle, since its Vzz of about −2.93 changes by 1.93 on a coarser mesh of k-points.", "The gradient at Ba2 didn't settle, since its Vzz of about +1.25 changes by 1.25 on a coarser mesh of k-points.", "At Ba3, Vzz = +5.53 at 90° to its shortest bond (to Ag) and η = 0.77, so ¹³⁷Ba has C_Q = 31.6 MHz and its NQR line at 17.3 MHz. A coarser mesh of k-points changes it by 20%.", "Vzz at other sites: Ag −7.43. Vzz at Ag is unsure, since it changes much with the k-points.", "At another element's site that isn't called unsure, a coarser mesh of k-points may change the gradient by up to a quarter, or by 0.04 × 10²¹ V/m² where it is small.", "The remaining notes are on the crystal's structure and ground state.", "Only some starts reach its moments, and DFT often gives such a metal moments that the real one lacks, so this one's may not be real."]}, "run_times": {"this_property": ["r²SCAN single point with electric field gradients (6 atoms, 1,458 k-points, spin-polarised): 27 min on 32 vCPUs (Intel Xeon).", "r²SCAN single point with electric field gradients (6 atoms, 600 k-points, spin-polarised): 8.7 min on 16 vCPUs (Intel Xeon).", "Together these used 17 vCPU-hours."]}}